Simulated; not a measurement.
{"formula": "Eu3WO6Cl3", "space_group": "P6_3/m", "property": "magnetic ground state among collinear orders", "method": {"name": "r²SCAN", "program": "dft", "known_error": "On compounds whose moments are Eu's in our tests, it told rightly whether a magnet has a net moment or is an antiferromagnet in 40 of 65, gave a net moment to 25 of the 51 antiferromagnets, and gave moments to all 6 that have no magnetic order. Its competing phases and elements may have used any of our builds. Put on one zero, their energies agreed within 0.13 meV per atom in nine of ten, but about one magnetic run in fifty ended in another state."}, "notes": ["The moments are spins alone, and a site's is that within a sphere whose radius is about 0.4 of its atom's shortest bond.", "The values with spin–orbit coupling rest on a further run, with no atom moved and the spins started along c. All the others leave it out.", "r²SCAN puts Eu's filled 4f levels too high, which narrows the gap of a compound of divalent Eu or closes it, and its volume can be 5% too small. It also binds trivalent Eu too weakly, by about 0.6 eV for each Eu atom beyond its usual error, in our test against measurement.", "Beside the open 4f shell of trivalent Ce, Eu or Yb, the gap in r²SCAN usually opens at the 4f levels, and was 4 to 8 times too narrow in our tests on five oxides."], "caution": "Some of these results are doubtful; see the notes after them.", "values": {"magnetic_order": "antiferromagnetic", "kind_of_order_is_decided_in_this_method": true, "net_moment_μB_per_formula_unit": 0.0, "site_moments_μB": {"Eu": [6.03, -6.03]}, "with_spin_orbit": {"sizes_of_spin_moments_μB": {"Eu": 6.0}}, "without_it_on_the_same_k_points": {"sizes_of_spin_moments_μB": {"Eu": 6.03}}, "list_of_orders": [{"order": "the ground state's order (spins opposed in all of the Eu–Eu pairs at 3.98 Å, 2/3 at 4.02 Å and 2/3 at 5.86 Å)", "energy_meV_per_magnetic_atom": -2.2}, {"order": "spins opposed in 2/3 of the Eu–Eu pairs at 3.98 Å, 2/3 at 4.02 Å and none at 5.86 Å", "energy_meV_per_magnetic_atom": -1.9}, {"order": "spins opposed in 2/3 of the Eu–Eu pairs at 3.98 Å, 2/3 at 4.02 Å and 2/3 at 5.86 Å", "energy_meV_per_magnetic_atom": -0.9}, {"order": "spins opposed in half of the Eu–Eu pairs at 3.98 Å, 2/3 at 4.02 Å and 2/3 at 5.86 Å", "energy_meV_per_magnetic_atom": -0.2}, {"order": "parallel spins", "energy_meV_per_magnetic_atom": 0}]}, "structure": {"cell": {"a": 9.202, "c": 5.292}, "sites": [["Eu", "6h", 0.4051, 0.0915, 0.25], ["W", "2c", "1/3", "2/3", 0.25], ["O", "12i", 0.1601, 0.5235, 0.017], ["Cl", "6h", 0.0496, 0.8076, 0.25]], "relaxed_in": "r²SCAN", "starting_structure": "a calculated one from the Materials Project"}, "ground_state": {"method": "r²SCAN", "program": "dft", "energy_above_hull_meV_per_atom": 0}, "notes_on_the_results": {"notes": ["By their coarse meshes of k-points, the list's energies can be several meV off.", "Its Eu has a moment of about 6 μB, which marks it as trivalent, or nearly so. The real trivalent ion has no moment in its ground state, since its orbital moment, which is left out here, cancels its spin. r²SCAN also puts its one empty majority-spin 4f level at or just above the Fermi level, which closes any real gap or makes it far too narrow.", "Spins are opposed in all of the Eu–Eu pairs at 3.98 Å and in 2/3 at 4.02 Å. The pairs that Cl bridges at over 140° are Eu–Cl–Eu at 5.86 Å (167°), 2/3 opposed.", "This is the lowest state found from 13 collinear starts. The list's distances and energies, per Eu, are from rougher runs with fewer k-points, on the structure relaxed from parallel spins. With the full k-points, and relaxed only where that promised a gain, this state lies 2.2 meV per Eu below parallel spins. Relaxing this order promised next to no gain, so its structure is the one to which the parallel start relaxed. The list leaves out further states, from +0.3 up."]}}